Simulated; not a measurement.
{"formula": "Zr2Be17", "space_group": "R-3m", "property": "Seebeck coefficient against doping and temperature", "of": {"carriers": "electrons"}, "method": {"name": "Boltzmann equation at a constant relaxation time, on HSE06's bands with spin–orbit coupling, as our own script fitted them to its levels and r²SCAN's", "program": "The DFT code and BoltzTraP2 26.3.1", "known_error": "In our tests on five undoped semimetals at 300 K, it had the wrong sign in two, and missed the measured coefficients by 8 to 79 μV/K, while it gave another, Fe₂VAl, a false gap of about 1 eV. In later tests with the DFT code on ScAs and WSi₂, whose bands overlap by over 1 eV, it had the right signs, and missed their small coefficients by up to 7 μV/K. Our only test on a doped crystal whose bands overlap by over 0.1 eV in r²SCAN was Cu₃SbSe₄, which is really a semiconductor, and there it missed measured coefficients by up to 370 μV/K."}, "notes": ["Each mass is that of one parabolic band with as many electrons and the same conductivity or Seebeck coefficient. Those are of the electrons alone, and count the undoped crystal's own among them.", "The values without an axis are for grains of all orientations side by side.", "While one sign of carrier conducts, the coefficient depends on how the relaxation time changes with energy, and not on its length. The second set of values has scattering in proportion to the density of states, which in doped crystals missed measurements by more, nearly always falling short, and sometimes had the wrong sign. Among undoped semimetals it had the measured sign in CoSi, NbP, NbAs, TaAs and ScAs, but on r²SCAN's bands not in Fe₂VAl.", "Doping only moves the Fermi level in the static crystal's bands, which is crude at 10²¹ per cm³. Phonon drag and polarons are left out, and whether the crystal can be so doped or so heated isn't calculated."], "caution": "Some of these results are doubtful; see the notes after them.", "structure": {"cell": {"a": 7.51, "c": 10.975}, "sites": [["Zr", "6c", 0, 0, 0.3374], ["Be", "6c", 0, 0, 0.0963], ["Be", "9d", 0.5, 0, 0.5], ["Be", "18f", 0.2867, 0, 0], ["Be", "18h", 0.166, 0.834, 0.4911]], "relaxed_in": "r²SCAN", "starting_structure": "a calculated one from the Materials Project"}, "values": {"seebeck_coefficient_microvolt_per_K": null}, "ground_state": {"method": "r²SCAN", "program": "dft", "energy_above_hull_meV_per_atom": 0, "magnetic_order": "none"}, "notes_on_the_results": {"notes": ["The interpolation misses further points by about 17 meV, which is more than our check allows. So the figures are only a guide, and aren't counted as this crystal's values.", "The bands are r²SCAN's, corrected by a fit to HSE06's own levels at 46 k-points. Near the edges the fit misses a point that is left out of it by about 7 meV, on average.", "The bands have an overlap of 1.23 eV, against an overlap of 1.11 eV in r²SCAN with spin–orbit coupling. A narrow gap or an overlap can change much with the method, and these results with it.", "Within 0.3 eV of their bottom, the conduction bands have minima at a point near k = (0.31, 0, 0.68) (6 valleys) and at a point near k = (0.18, 0.18, 0) (6 valleys, 0.18 eV higher). Here k is in the reciprocal axes of the conventional cell. Valleys with a barrier of under 15 meV between them count as one.", "BoltzTraP2 interpolated the bands from 716 k-points that symmetry leaves distinct, and misses further points in and around the overlap by about 17 meV.", "If the real crystal has a gap, even HSE06 may leave it too narrow or closed, since the structure was relaxed without one, which can move the bonds that set it.", "The undoped crystal's own electrons and holes change the coefficient by 10 μV/K or more up to 10²¹ per cm³ at 300 K, up to 10²¹ at 600 K and up to 10²¹ at 900 K, and the second set's often at heavier doping and lower temperature too. Those values, of which some even have their sign reversed, hang on the overlap, and on giving electrons and holes the same relaxation time.", "The undoped values hang on the overlap, and the coefficient above all on the assumption that electrons and holes have the same relaxation time.", "The highest power factor is sought among the dopings of 10¹⁷ to 10²¹ per cm³ that give the coefficient the carriers' own sign, and leave the Fermi level within 0.5 eV of the overlap. At 300 K it is still rising at one of those limits. At 600 and 900 K there is no such doping. At 300 K its coefficient is under 100 μV/K in size, so the carriers' own conduction of heat would leave a poor thermoelectric."]}, "run_times": {"this_property": ["r²SCAN+SOC single point with band energies, 9 runs (19 atoms, 400 k-points): from 13 s (bands at 10 k-points) to 52 s (bands at 133 k-points) on 16 vCPUs (Intel Xeon), summing to 4.0 min.", "Gaussian-process model of a hybrid's correction to the bands, 3 runs: 1 to 2 s each on 4 vCPUs (AMD EPYC), summing to 4 s.", "HSE06+SOC single point with band energies, 2 runs (19 atoms, 50 k-points, light settings): 2.8 min (bands at 16 k-points) and 3.7 min (bands at 20 k-points) on 16 vCPUs (Intel Xeon).", "BoltzTraP2, band interpolation and Boltzmann transport (19 atoms, 9 bands, 716 irreducible k-points): 22 s on 4 vCPUs (AMD EPYC).", "BoltzTraP2, band interpolation and search for valleys (19 atoms, 9 bands, 716 irreducible k-points): 14 s on 4 vCPUs (AMD EPYC).", "Together these used 2.8 vCPU-hours."]}}